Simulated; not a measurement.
{"formula": "LiBaB9O15", "space_group": "R-3c", "property": "relaxed structure and ground state", "method": {"name": "B3LYP", "program": "dft", "in_general": "The crystal is relaxed with density functional theory in a plane-wave PAW code, using B3LYP, a hybrid functional that was fitted to molecules, with a fifth of exact exchange, with spin. DFT starts from a learned potential's guess (PET-MAD or PET-OMat) where that lies near the starting structure, and from the starting structure too where the guess goes far. A few collinear magnetic orders are tried wherever a moment survives, and the relaxation keeps the starting symmetry unless such an order lowers it. All this is at 0 K, for perfectly ordered crystals, without zero-point energy, spin–orbit coupling, a Hubbard U or long-range dispersion forces. Here r²SCAN relaxes each crystal first and searches its magnetic orders. B3LYP then relaxes it again on a coarser k-mesh, and its energy is corrected to the usual mesh by the change that r²SCAN shows between the two. In HSE06, where we tested it, that leaves an error of about 2 meV per atom in an insulator, and up to 20 in a metal. Where both functionals give a crystal no moments and a gap of over 0.15 eV, and r²SCAN shows that the coarser mesh displaces its structure, that is corrected in the same way."}, "values": {"volume_Å3_per_atom": 11.82, "density_g_per_cm3": 2.6, "formation_energy_eV_per_atom": -2.778, "band_gap_eV": 7.59, "least_direct_gap_eV": 7.59, "magnetic_order": "none"}, "structure": {"cell": {"a": 11.148, "c": 17.13}, "sites": [["Li", "6a", 0, 0, 0.25], ["Ba", "6b", 0, 0, 0], ["B", "18e", 0.4292, 0, 0.25], ["B", "36f", 0.0675, 0.2699, 0.19], ["O", "18e", 0.1729, 0, 0.25], ["O", "36f", 0.0183, 0.269, 0.9704], ["O", "36f", 0.102, 0.5517, 0.7953]], "relaxed_in": "B3LYP", "starting_structure": "a measured one from the Crystallography Open Database", "before_relaxation": {"space_group": "R-3c", "cell": {"a": 10.964, "c": 17.033}, "sites": [["Li", "6a", 0, 0, 0.25], ["Ba", "6b", 0, 0, 0], ["B", "18e", 0.4306, 0, 0.25], ["B", "36f", 0.0646, 0.268, 0.1887], ["O", "18e", 0.1716, 0, 0.25], ["O", "36f", 0.016, 0.2688, 0.9725], ["O", "36f", 0.1067, 0.5514, 0.7933]]}}, "measured": ["The calculation began from the structure of COD 4336051 (Wu et al., Inorganic Chemistry, 2013, doi:10.1021/ic4015465)."], "notes_on_the_results": {"notes": ["Relaxed LiBaB₉O₁₅: space group R-3c, 52 atoms in the primitive cell, 11.82 Å³ per atom, 2.60 g/cm³", "Neighbours: Li has 3 O at 1.93 Å [LiO₃ trigonal plane]. Ba has 12 O (6 at 2.95 and 6 at 3.14 Å). B1 has 4 O (2 at 1.46 and 2 at 1.48 Å). B2 has 3 O (2 at 1.35 and 1 at 1.41 Å). O1 has 2 B at 1.41 Å (120° apart) and 1 Li at 1.93 Å. O2 and O3 have 2 B at 1.35 to 1.48 Å (122 to 123° apart) and 1 Ba at 2.95 to 3.14 Å.", "Formation energy: −2.778 eV per atom, from bcc Li (space group Im-3m), bcc Ba (space group Im-3m), α-rhombohedral B (space group R-3m) and O₂ molecules.", "Magnetism: no moments.", "r²SCAN had relaxed the crystal to 11.50 Å³ per atom.", "Band gap (B3LYP): 7.59 eV, direct, at Γ. On this structure r²SCAN's gap is 6.15 eV, and direct."]}, "run_times": {"this_calculation": ["The learned potential PET-MAD, first guess at the structure, which DFT may not use (52 atoms): 15 s on 4 vCPUs (AMD EPYC).", "r²SCAN single point, 3 runs (52 atoms): from 9 s to 41 s (both of those: 80 k-points) on 16 vCPUs, summing to 70 s.", "r²SCAN single point (52 atoms, 9 k-points): 8 s on 4 vCPUs (AMD EPYC).", "r²SCAN relaxation (52 atoms, 3×3×3 k-mesh, 5 steps): 10 s on 16 vCPUs (AMD EPYC).", "B3LYP relaxation (52 atoms, 9 k-points, 7 steps): 65 s on 16 vCPUs (AMD EPYC).", "r²SCAN single point with band energies, 2 runs (52 atoms, 3×3×3 k-mesh): 8 s (bands at 3 k-points) and 25 s (bands at 27 k-points) on 16 vCPUs.", "B3LYP single point with band energies (52 atoms, 3×3×3 k-mesh, bands at 1 k-point): 79 s on 16 vCPUs (Intel Xeon).", "Together these used 70 vCPU-minutes."]}}